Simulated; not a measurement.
{"material": "amorphous Al₇₉Zr₂₁ oxynitride with 25% N", "nominal_atomic_percent": {"Al": 32.55, "N": 14.7, "O": 44.09, "Zr": 8.65}, "how_its_cells_were_made": "The learned potential PET-MAD-S 1.6 cooled 6 melts of about 101 atoms (starting temperature 3600 to 4100 K) at 79 to 91 K/ps, with its pressure corrected to DFT's, to 45% of their starting temperature, and then to 300 K in a few ps. VASP, in r²SCAN+rVV10 without spin, then relaxed each glass's atoms and volume at 0 K. Springs kept the hot anions from pairing. So fast a quench leaves more disorder than a real glass has, and the composition may really crystallise or unmix.", "cell": "Number 3 of 6. One cell's values scatter about the glass's.", "atoms_in_the_cell": {"Al": 32, "N": 14, "O": 43, "Zr": 8}, "structure": {"method": "A learned potential's quench, last relaxed in r²SCAN+rVV10 by our DFT code.", "cubic_cell_side_angstrom": 10.243, "positions_angstrom": {"Al": [[0.93, 3.79, 6.61], [4.53, 1.31, 7.97], [4.29, 9.17, 1.47], [7.45, 10.2, 1.12], [6.48, 3.43, 7.18], [5.37, 8.65, 7.16], [1.41, 4.37, 9.73], [9.27, 5.7, 6.48], [1.95, 9.56, 9.34], [3.96, 6.7, 3.07], [8.91, 3.48, 8.82], [7.4, 1.01, 5.14], [1.91, 2.19, 9.04], [4.32, 0.13, 3.75], [5.08, 2.1, 1.88], [6.24, 4.49, 10.03], [5.02, 5.95, 5.52], [7.95, 2.75, 1.51], [1.35, 2.28, 4.45], [3.55, 4.5, 0.97], [6.43, 7.27, 1.32], [7.45, 0.56, 8.11], [5.89, 4.15, 3.06], [8.26, 5.54, 3.34], [2.17, 1.51, 1.5], [4.2, 3.03, 5.22], [3.96, 4.36, 7.9], [9.85, 0.73, 9.86], [9.73, 0.74, 2.8], [2.02, 9.02, 3.87], [7.11, 6.61, 8.51], [8.55, 3.34, 4.63]], "N": [[7.54, 7.13, 2.79], [0.86, 5.77, 6.06], [5.28, 3.85, 1.34], [8.84, 7.07, 7.79], [6.04, 7.48, 5.88], [1.77, 7.83, 8.51], [2.35, 3.07, 0.47], [2.15, 3.77, 8.05], [5.0, 4.28, 6.28], [3.88, 0.76, 1.94], [7.72, 3.83, 2.98], [2.87, 0.75, 8.49], [7.96, 10.06, 6.46], [3.83, 8.62, 3.23]], "O": [[3.71, 8.94, 6.64], [9.47, 4.05, 7.18], [5.65, 7.65, 8.6], [1.08, 1.9, 6.18], [5.75, 0.05, 7.96], [9.04, 8.04, 4.87], [1.38, 7.37, 3.58], [3.35, 6.4, 4.88], [5.13, 2.87, 8.43], [8.42, 9.65, 2.51], [0.06, 2.29, 9.13], [4.1, 1.57, 6.24], [2.68, 0.49, 4.44], [1.02, 1.84, 2.81], [5.39, 5.67, 3.74], [3.69, 6.18, 7.52], [0.12, 3.63, 4.63], [9.93, 7.98, 0.69], [4.46, 5.03, 9.58], [6.67, 1.47, 1.55], [3.33, 8.87, 0.05], [10.0, 4.91, 9.58], [8.15, 0.02, 9.68], [6.94, 4.86, 8.2], [7.01, 6.21, 0.04], [8.81, 1.5, 4.15], [7.81, 3.6, 0.02], [6.05, 0.07, 4.35], [2.57, 3.54, 4.73], [0.23, 9.92, 8.37], [8.27, 5.2, 5.11], [7.68, 2.28, 8.09], [7.17, 2.68, 5.64], [4.65, 6.96, 1.32], [9.19, 1.48, 1.24], [2.14, 5.86, 0.03], [1.23, 8.96, 5.73], [5.02, 2.67, 3.68], [9.94, 5.76, 2.86], [0.6, 9.63, 3.04], [2.94, 5.29, 2.5], [6.1, 9.04, 1.13], [1.24, 0.42, 0.37]], "Zr": [[7.08, 8.37, 4.44], [0.14, 6.91, 9.4], [3.67, 7.02, 9.44], [9.52, 8.86, 6.73], [9.74, 7.89, 2.69], [2.29, 7.2, 6.5], [1.41, 5.34, 3.97], [2.33, 0.31, 6.52]]}}, "density": {"method": "The volume that VASP's r²SCAN+rVV10 gave after the learned potential's quench.", "known_error": "It was 4% from the measured density (root mean square) in 45 oxide glasses and dense films.", "g_per_cm3": 3.83}, "thermal_conductivity": {"method": "Calculated by the harmonic theory of Allen and Feldman, in r²SCAN+rVV10 without spin, by our plane-wave PAW DFT code. That relaxed the cell's atoms again at its volume, to 0.003 eV/Å, and found its force constants by perturbation theory, at 500 eV and Γ. They were interpolated to 4×4×4 wavevectors, with the long-ranged forces of the Born charges. A mode's diffusivity sums its couplings to the others by the heat flux, and we gave that sum's delta function a Gaussian's standard deviation of 1.5 meV, which is four spacings of the lower half of the modes. The modes have Bose–Einstein statistics, and the structure is frozen at every temperature. Anharmonicity, the long free paths of sound waves, any electrons' heat and a film's interfaces are left out.", "known_error": "It usually reads low, and it failed its check on films. For about 55 bulk oxide glasses at room temperature, it gave a median 0.8 of the measured value, and 0.65 to 1.1 for eight in ten. About a quarter of those were measured as diffusivities, which we multiplied by our own heat capacities. For 19 oxide and nitride films the median was 0.8 too, but that range was 0.5 to 1.6, and it predicted the changes between one laboratory's films no better than assuming none. In–Zn and In–Ga–Zn oxides read 0.45 to 0.75, and no oxide of Hf or Zr could be checked. Other temperatures are nearly unchecked, and the cold values can be much lower still, as Si₃N₄'s was at 100 K.", "at_300_k_w_per_m_k": 1.3, "along_x_y_and_z_at_300_k_w_per_m_k": [1.3, 1.39, 1.22], "by_temperature_w_per_m_k": {"100 K": 0.495, "150 K": 0.786, "200 K": 1.01, "250 K": 1.18, "300 K": 1.3, "400 K": 1.46, "500 K": 1.55, "600 K": 1.61}}, "dielectric_response": {"method": "Perturbation theory in r²SCAN+rVV10 by our DFT code, on a shifted 2×2×2 mesh, with the ions' part from the harmonic modes at Γ. One soft mode can dominate that part in a cell.", "known_error": "These weren't themselves checked against measurements. In 356 oxide cells both constants were a median 2% above those of a method in VASP, whose static constant erred by about 25% against measured oxides. That one was 1.6 to 1.8 times too high for five of nine films with much La or Zr, and only 0.4 to 0.6 of the four highest measured constants, those of Nb₂O₅, SrTa₂O₆, LaLuO₃ and a bismuth borate.", "electronic_dielectric_constant": 3.73, "static_dielectric_constant": 12.8, "mean_born_charges_e": {"Al": 2.83, "N": -2.45, "O": -2.14, "Zr": 4.47}}, "run_times": ["r²SCAN+rVV10 relaxation, perturbation theory with a field and Allen–Feldman sums in our DFT code (97 atoms): 361 s on 16 vCPUs (AMD EPYC)."]}